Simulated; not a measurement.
{"formula": "MoPt", "space_group": "Pmma", "property": "relaxed structure and ground state", "method": {"name": "vdW-DF3-opt2", "program": "VASP 6.6.1", "in_general": "The crystal is relaxed with density functional theory in VASP, a plane-wave PAW code, using vdW-DF3-opt2, a nonlocal van der Waals functional, with spin. DFT starts from a learned potential's guess (PET-MAD or PET-OMat) where that lies near the starting structure, and from the starting structure too where the guess goes far. A few collinear magnetic orders are tried wherever a moment survives, and the relaxation keeps the starting symmetry unless such an order lowers it. All this is at 0 K, for perfectly ordered crystals, without zero-point energy, spin–orbit coupling or a Hubbard U. VASP gives the energies, forces and stresses, and our own optimiser moves the atoms and the cell, with the stress corrected for the finite cutoff."}, "values": {"volume_Å3_per_atom": 15.14, "density_g_per_cm3": 15.96, "formation_energy_eV_per_atom": -0.346, "band_gap_eV": 0.0, "magnetic_order": "none"}, "structure": {"cell": {"a": 4.48, "b": 2.736, "c": 4.941}, "sites": [["Mo", "2e", 0.25, 0, 0.1636], ["Pt", "2f", 0.25, 0.5, 0.6646]], "relaxed_in": "vdW-DF3-opt2", "starting_structure": "a calculated one from the Materials Project", "before_relaxation": {"space_group": "Pmma", "cell": {"a": 4.477, "b": 2.734, "c": 4.958}, "sites": [["Mo", "2e", 0.25, 0, 0.1618], ["Pt", "2f", 0.25, 0.5, 0.6627]]}}, "notes_on_the_results": {"notes": ["Relaxed MoPt: space group Pmma, 4 atoms in the primitive cell, 15.14 Å³ per atom, 15.96 g/cm³", "Neighbours: Mo has 4 Mo (2 at 2.74 and 2 at 2.76 Å) and 8 Pt (4 at 2.76, 2 at 2.82 and 2 at 2.83 Å) [anticuboctahedron]. Pt has 4 Pt (2 at 2.74 and 2 at 2.77 Å) and 8 Mo (4 at 2.76, 2 at 2.82 and 2 at 2.83 Å) [anticuboctahedron].", "Formation energy: −0.346 eV per atom, from bcc Mo (space group Im-3m) and fcc Pt (space group Fm-3m).", "Magnetism: no moments. No lower state came from starting with parallel or opposed spins.", "Band gap (vdW-DF3-opt2): none, so it is a metal. The density of states at the Fermi level, averaged over about 0.1 eV, is 0.83 per eV per atom."]}, "run_times": {"this_calculation": ["VASP, vdW-DF3-opt2 single point, 9 runs (light settings): from 24 s (4 atoms, 384 k-points) to 2.1 min (8 atoms, 192 k-points, spin-polarised) on 16 vCPUs, summing to 8.5 min.", "The learned potential PET-OMat, finite-difference Hessian to precondition DFT's relaxation, 2 runs (4 atoms): 8 to 9 s each on 4 vCPUs (AMD EPYC).", "VASP, vdW-DF3-opt2 relaxation, 2 runs (4 atoms, 3 steps): 1.8 min (320 k-points) and 3.7 min (1,800 k-points) on 16 vCPUs (AMD EPYC).", "VASP, vdW-DF3-opt2 single point with band energies (4 atoms, 672 k-points, bands at 315 k-points): 87 s on 16 vCPUs (AMD EPYC).", "Together these used 4.2 vCPU-hours."]}}